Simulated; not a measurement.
{"formula": "HfTcFeSb", "space_group": "F-43m", "property": "relaxed structure and formation energy", "method": {"name": "r²SCAN", "program": "dft", "known_error": "On compounds other than oxides and halides in our tests, it missed measured formation enthalpies by 0.06 eV per atom and volumes by 1.6% on average. Its competing phases and elements may have used any of our builds. Put on one zero, their energies agreed within 0.13 meV per atom in nine of ten, but about one magnetic run in fifty ended in another state."}, "notes": ["A learned potential took the relaxation's first steps, and DFT finished it. No distortion of lower symmetry was looked for, except any that an order of spins or orbitals brings, so the crystal may be unstable against one.", "The values with spin–orbit coupling rest on a further run, with no atom moved. All the others leave it out.", "The hull is built from a list of measured and predicted phases of these elements, in the same method. Most of those were relaxed by a learned potential and then loosely by DFT, which in a few left the potential's cell as it was.", "In our tests the cohesive energies of 22 transition metals missed by 0.4 eV per atom on average, and a compound carries its elements' errors in proportion.", "The density takes Tc's mass number as 98.", "Our list of phases has no other structure of this formula, so none was compared.", "r²SCAN puts the magnetic metals Cr, Fe and Co too low in energy beside many of their compounds, so one that has been made can seem unstable, most of all where that element is among its competing phases. In our tests, the formation energies of CoSb, Co₂P, Zr₂Co, HfCo₂, FeGe, FeSi and Cr₃Si lay about 0.1 to 0.2 eV per atom above measured ones, but those of Pt's alloys with Cr or Fe (CrPt₃, FePt, FePt₃ and Fe₃Pt) lay about as far below.", "Technetium has no stable isotope, so this crystal is radioactive."], "caution": "Some of these results are doubtful; see the notes after them.", "values": {"formation_energy_eV_per_atom": -0.188, "energy_above_hull_meV_per_atom": 169, "cohesive_energy_eV_per_atom": 5.15, "band_gap_eV": 0.62, "gap_is_direct": false, "least_direct_gap_eV": 0.63, "density_g_per_cm3": 12.0, "volume_Å3_per_atom": 15.7, "magnetic_order": "none", "formation_energy_with_spin_orbit_eV_per_atom": -0.186, "band_gap_with_spin_orbit_eV": 0.6, "least_direct_gap_with_spin_orbit_eV": 0.62, "dimensions_of_bonding": 3, "is_polar": false, "nearest_neighbours_Å": {"Hf–Fe": 2.73, "Hf–Tc": 2.73, "Tc–Sb": 2.73}, "neighbours": {"Hf": "4 Tc at 2.73 Å, 4 Fe at 2.73 Å and 6 Sb at 3.16 Å", "Tc": "4 Hf at 2.73 Å, 4 Sb at 2.73 Å and 6 Fe at 3.16 Å", "Fe": "4 Hf at 2.73 Å, 4 Sb at 2.73 Å and 6 Tc at 3.16 Å", "Sb": "4 Tc at 2.73 Å, 4 Fe at 2.73 Å and 6 Hf at 3.16 Å"}, "lowest_mixture_of_other_formulas": [{"formula": "HfTcSb", "space_group": "I4/mmm", "share_of_atoms": 0.75, "formation_energy_eV_per_atom": -0.476, "structure_is_from": "our own calculations"}, {"formula": "Fe", "share_of_atoms": 0.25}], "energy_above_that_mixture_meV_per_atom": 169}, "structure": {"cell": {"a": 6.31}, "sites": [["Hf", "4a", 0, 0, 0], ["Tc", "4c", 0.25, 0.25, 0.25], ["Fe", "4d", 0.75, 0.75, 0.75], ["Sb", "4b", 0.5, 0.5, 0.5]], "relaxed_in": "r²SCAN", "before_relaxation": {"source": "a calculated one from the Open Quantum Materials Database", "space_group": "F-43m", "cell": {"a": 6.344}, "sites": [["Hf", "4a", 0, 0, 0], ["Tc", "4c", 0.25, 0.25, 0.25], ["Fe", "4d", 0.75, 0.75, 0.75], ["Sb", "4b", 0.5, 0.5, 0.5]]}}, "notes_on_the_results": {"notes": ["With a gap as narrow as this crystal's, r²SCAN can put the wrong valley lowest, as it does in Ge.", "The formation energy is relative to hcp Hf, hcp Tc, ferromagnetic bcc Fe and rhombohedral Sb.", "No moments survive from a start with parallel spins.", "The band gap is indirect, from Γ to a point near k = (0.5, 0, 0). The least direct gap lies at Γ. Here k is in the reciprocal axes of the conventional cell.", "Without spin–orbit coupling, a narrow gap in r²SCAN of a compound of Sb, Te, Hg or Tl can be too wide as well as too narrow."]}, "run_times": {"relaxation_and_ground_state": ["The learned potential PET-OMat, first guess at the structure, which DFT may not use (4 atoms): 7 s on 4 vCPUs (Intel Xeon).", "r²SCAN single point, 4 runs (4 atoms): from 6 s (6×6×6 k-mesh) to 7 s (9×9×9 k-mesh) on 4 vCPUs (Intel Xeon), summing to 27 s.", "r²SCAN relaxation (4 atoms, 7×7×7 k-mesh, 2 steps): 6 s on 4 vCPUs (Intel Xeon).", "r²SCAN single point with band energies, 2 runs (4 atoms, 7×7×7 k-mesh): 5 s (bands at 8 k-points) and 7 s (bands at 73 k-points) on 4 vCPUs (Intel Xeon).", "r²SCAN+SOC single point with band energies (4 atoms, 6×6×6 k-mesh, bands at 9 k-points): 11 s on 4 vCPUs (Intel Xeon).", "Together these used 4.2 vCPU-minutes."]}}